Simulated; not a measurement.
{"formula": "Cs2CrH5", "space_group": "P4/mmm", "property": "relaxed structure and formation energy", "method": {"name": "r²SCAN", "program": "dft", "known_error": "On compounds other than oxides and halides in our tests, it missed measured formation enthalpies by 0.06 eV per atom and volumes by 1.6% on average. Its competing phases and elements may have used any of our builds. Put on one zero, their energies agreed within 0.13 meV per atom in nine of ten, but about one magnetic run in fifty ended in another state."}, "notes": ["A learned potential took the relaxation's first steps, and DFT finished it. No distortion of lower symmetry was looked for, except any that an order of spins or orbitals brings, so the crystal may be unstable against one.", "The hull is built from a list of measured and predicted phases of these elements, in the same method. Most of those were relaxed by a learned potential and then loosely by DFT, which in a few left the potential's cell as it was.", "In our tests the cohesive energies of 22 transition metals missed by 0.4 eV per atom on average, and a compound carries its elements' errors in proportion.", "The formation energy leaves out zero-point energy, which matters with so much hydrogen.", "A label such as H1 counts that element's sites, in the structure's order.", "The formation energy is relative to bcc Cs, antiferromagnetic bcc Cr and H₂ molecules.", "Our list of phases has no other structure of this formula, so none was compared.", "Its gap is called direct or indirect in the zone of the magnetic cell, which is twice as large as the crystal's primitive cell and folds its bands.", "r²SCAN can choose the wrong magnetic order, or give one to a crystal that really has none."], "caution": "Some of these results are doubtful; see the notes after them.", "values": {"formation_energy_eV_per_atom": -0.227, "energy_above_hull_meV_per_atom": 10, "cohesive_energy_eV_per_atom": 2.29, "band_gap_eV": 2.55, "gap_is_direct": false, "least_direct_gap_eV": 2.59, "density_g_per_cm3": 3.21, "volume_Å3_per_atom": 20.88, "magnetic_order": "antiferromagnetic", "kind_of_order_is_decided_in_this_method": true, "net_moment_μB_per_formula_unit": 0.0, "dimensions_of_bonding": 3, "is_polar": false, "nearest_neighbours_Å": {"Cr–H": 1.74, "Cs–H": 3.08}, "neighbours": {"Cs": "10 H (8 at 3.08 and 2 at 3.33 Å)", "Cr": "6 H (4 at 1.74 and 2 at 1.89 Å) [CrH₆ octahedron]", "H1": "2 Cr at 1.89 Å (180° apart) and 4 Cs at 3.33 Å", "H2": "1 Cr at 1.74 Å and 4 Cs at 3.08 Å"}, "shortest_distances_of_other_pairs_Å": {"Cs–Cs": 3.78, "Cr–Cr": 3.78, "Cs–Cr": 3.82}, "lowest_mixture_of_other_formulas": [{"formula": "Cs3CrH6", "space_group": "Fm-3m", "share_of_atoms": 0.833, "formation_energy_eV_per_atom": -0.284, "structure_is_from": "Alexandria"}, {"formula": "CrH2", "space_group": "I4/mmm", "share_of_atoms": 0.125, "formation_energy_eV_per_atom": -0.004, "structure_is_from": "the Materials Project"}, {"formula": "H2", "share_of_atoms": 0.042}], "energy_above_that_mixture_meV_per_atom": 10}, "structure": {"cell": {"a": 6.651, "c": 3.775}, "sites": [["Cs", "2e", 0, 0.5, 0.5], ["Cr", "1a", 0, 0, 0], ["H", "1b", 0, 0, 0.5], ["H", "4j", 0.185, 0.185, 0]], "relaxed_in": "r²SCAN", "before_relaxation": {"source": "a calculated one, made by putting other elements into a structure from the Materials Project or the Crystallography Open Database and relaxing it with the learned potential PET-OMat", "space_group": "P4/mmm", "cell": {"a": 6.661, "c": 3.807}, "sites": [["Cs", "2e", 0, 0.5, 0.5], ["Cr", "1a", 0, 0, 0], ["H", "1b", 0, 0, 0.5], ["H", "4j", 0.1855, 0.1855, 0]]}}, "notes_on_the_results": {"notes": ["Through its 6 H, Cr shares corners with 2 Cr (Cr–H–Cr 180°). That count leaves out Cs.", "Without a U, the gap in r²SCAN of a compound with moments on an open d shell can be several times too narrow."]}, "run_times": {"relaxation_and_ground_state": ["r²SCAN single point, 6 runs (spin-polarised): from 3 s (8 atoms, 54 k-points, light settings) to 9 s (16 atoms, 108 k-points) on 4 vCPUs, summing to 33 s.", "r²SCAN single point (8 atoms, 216 k-points, spin-polarised): 5 s on 16 vCPUs (AMD EPYC).", "r²SCAN relaxation (8 atoms, 54 k-points, spin-polarised, 6 steps): 6 s on 4 vCPUs (AMD EPYC 9R45).", "r²SCAN single point, 5 runs (light settings): from 4 s (8 atoms, 54 k-points) to 16 s (16 atoms, 36 k-points, spin-polarised) on 4 vCPUs, summing to 42 s.", "r²SCAN single point with band energies, 2 runs (16 atoms, 108 k-points, spin-polarised): 10 s (bands at 12 k-points) and 46 s (bands at 43 k-points) on 4 vCPUs (Intel Xeon).", "Together these used 10 vCPU-minutes."]}}